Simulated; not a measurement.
{"formula": "CdGa2Te4", "space_group": "I-4", "property": "refractive index and optical absorption", "method": {"name": "r²SCAN with spin–orbit coupling, by independent particles, with the shift that would give HSE06's gap without the coupling, and without excitons, local fields or phonons", "program": "dft", "known_error": "In our tests it missed 15 measured gaps of compounds of Tl, Pb or Bi by 0.4 eV on average, mostly too low, and eight refractive indices were 4% too high."}, "notes": ["Each transition is smeared by 0.1 eV, which limits how well an onset is placed.", "The onsets share the error of HSE06's gap. In our tests on 150 semiconductors to which it gave 1 to 4 eV, HSE06 missed the measured gap by 0.3 eV on average, and was up to about 1 eV too narrow in ionic ones.", "The remaining notes are on the crystal's structure and ground state.", "The gap in r²SCAN+rVV10 is typically 20 to 30% too narrow, by our tests.", "With spin–orbit coupling a gap in r²SCAN+rVV10 is usually too narrow, so it needn't be nearer the real one than the gap without."], "caution": "Some of these results are doubtful; see the notes after them.", "values": {"refractive_index_at_long_wavelengths": 2.94, "electronic_permittivity": 8.63, "refractive_index_at_589_nm": 3.46, "refractive_index_at_589_nm_by_polarisation": {"across c": 3.43, "along c": 3.51}, "birefringence_at_long_wavelengths": 0.003, "birefringence_at_589_nm": 0.079, "abbe_number": null, "onset_of_direct_absorption_at_1_per_μm_eV": 1.86, "onset_above_band_gap_eV": 0.13, "onset_of_direct_absorption_at_10_per_μm_eV": 2.47, "direct_absorption_at_589_nm_per_μm": 2.4, "efficiency_of_an_ideal_solar_cell_0.5_μm_thick_by_direct_absorption_percent": 24.3}, "measured": ["Measured: refractive index 3 (spectroscopic ellipsometry)."], "structure": {"cell": {"a": 6.166, "c": 11.767}, "sites": [["Cd", "2a", 0, 0, 0], ["Ga", "2b", 0, 0, 0.5], ["Ga", "2c", 0, 0.5, 0.25], ["Te", "8g", 0.2238, 0.2481, 0.6386]], "relaxed_in": "r²SCAN+rVV10", "starting_structure": "a measured one from the Crystallography Open Database"}, "ground_state": {"method": "r²SCAN+rVV10", "program": "dft", "energy_above_hull_meV_per_atom": 0, "magnetic_order": "none"}, "notes_on_the_results": {"notes": ["Every transition is moved up by 0.34 eV, which without the coupling would make the least direct gap 2.02 eV, as in HSE06. The coupling narrows r²SCAN's least direct gap by 0.28 eV, to 1.39 eV, which the shift makes 1.74 eV. The band gap is taken as 1.74 eV too, since the change in r²SCAN's would leave the one in HSE06 at 1.74 eV, above that direct gap.", "Some polarisation reaches 1 per μm at 1.84 eV, and at 1.92 eV all of them do, a spread of 0.09 eV. By axis, it is first reached at 1.84 eV across c and 1.92 eV along c.", "Up to 9 eV, the mean ε₂, smoothed, has a peak of 13 at 4.9 eV.", "Light of 589 nm lies above the direct gap, so the index there is the real part of a complex one, which we haven't tested and which can change fast with the wavelength. The mean index rises by 0.6690 from 656 to 486 nm, for an Abbe number of 3.7, which doesn't count, since the crystal absorbs at or near those wavelengths.", "Sunlight (AM1.5G) offers 21.4 mA/cm² above the band gap of 1.74 eV, of which a film 500 nm thick on a mirror, with no reflection at its front, absorbs 18.4. With only the radiative loss of a perfect absorber with that gap, a film's efficiency would be 24.3%.", "Without the coupling, by the same functional and shift, absorption would reach 1 per μm at 2.09 eV, which is 0.07 eV above its band gap of 2.02 eV; the spread between polarisations would be 0.12 eV; at 589 nm the absorption would be 1.3 per μm and the index 3.47; a film's efficiency would be 20.3%."]}, "run_times": {"this_property": ["r²SCAN single point, 2 runs (7 atoms): 6 s (4×4×4 k-mesh) and 16 s (200 k-points) on 4 vCPUs.", "r²SCAN single point with band energies, 2 runs (7 atoms, 4×4×4 k-mesh): 24 s (bands at 28 k-points) and 32 s (bands at 62 k-points) on 4 vCPUs (Intel Xeon Platinum 8488C).", "HSE06 single point with band energies (7 atoms, 4×4×4 k-mesh, bands at 1 k-point): 20 s on 16 vCPUs (AMD EPYC 9R45).", "r²SCAN+SOC single point with band energies (7 atoms, 4×4×4 k-mesh, with a search for the band edges over many further k-points): 18 s on 16 vCPUs (Intel Xeon).", "r²SCAN+SOC single point with independent-particle optics (7 atoms, 4×4×4 k-mesh, 16×16×16 k-mesh for the optics, 80 empty bands): 48 min on 16 vCPUs (AMD EPYC).", "r²SCAN single point with independent-particle optics (7 atoms, 4×4×4 k-mesh, 16×16×16 k-mesh for the optics, 40 empty bands): 3.1 min on 16 vCPUs (AMD EPYC).", "r²SCAN single point with independent-particle optics (7 atoms, 75 k-points, 40 empty bands): 1.8 min on 4 vCPUs (AMD EPYC).", "Together these used 14 vCPU-hours."]}}